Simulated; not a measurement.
{"formula": "V3MnPd12", "space_group": "P4/mmm", "property": "relaxed structure and formation energy", "method": {"name": "r²SCAN", "program": "dft", "known_error": "On magnetic metals in our tests, it missed measured formation enthalpies by 0.08 eV per atom and volumes by 2% on average. Its competing phases and elements may have used any of our builds. Put on one zero, their energies agreed within 0.13 meV per atom in nine of ten, but about one magnetic run in fifty ended in another state."}, "notes": ["A learned potential took the relaxation's first steps, and DFT finished it. No distortion of lower symmetry was looked for, except any that an order of spins or orbitals brings, so the crystal may be unstable against one.", "The hull is built from a list of measured and predicted phases of these elements, in the same method. Most of those were relaxed by a learned potential and then loosely by DFT, which in a few left the potential's cell as it was.", "In our tests the cohesive energies of 22 transition metals missed by 0.4 eV per atom on average, and a compound carries its elements' errors in proportion.", "The states at the Fermi level are averaged over about 0.1 eV.", "A label such as V1 counts that element's sites, in the structure's order.", "The formation energy is relative to bcc V, antiferromagnetic δ-Mn (lower in r²SCAN than its usual form) and fcc Pd (ferromagnetic in r²SCAN, unlike the real metal; the moments lower that metal by about 10 meV per Pd atom).", "Our list of phases has no other structure of this formula, so none was compared.", "r²SCAN can give a metal moments that are too large, or that the real one lacks, and can choose the wrong order."], "caution": "Some of these results are doubtful; see the notes after them.", "structure": {"cell": {"a": 3.865, "c": 15.696}, "sites": [["V", "1a", 0, 0, 0], ["V", "2g", 0, 0, 0.2534], ["Mn", "1b", 0, 0, 0.5], ["Pd", "1c", 0.5, 0.5, 0], ["Pd", "1d", 0.5, 0.5, 0.5], ["Pd", "2h", 0.5, 0.5, 0.2476], ["Pd", "4i", 0, 0.5, 0.1238], ["Pd", "4i", 0, 0.5, 0.3708]], "relaxed_in": "r²SCAN", "before_relaxation": {"source": "a calculated one from the Alexandria database", "space_group": "P4/mmm", "cell": {"a": 3.901, "c": 15.643}, "sites": [["V", "1a", 0, 0, 0], ["V", "2g", 0, 0, 0.2539], ["Mn", "1b", 0, 0, 0.5], ["Pd", "1c", 0.5, 0.5, 0], ["Pd", "1d", 0.5, 0.5, 0.5], ["Pd", "2h", 0.5, 0.5, 0.2471], ["Pd", "4i", 0, 0.5, 0.1238], ["Pd", "4i", 0, 0.5, 0.3706]]}}, "values": {"formation_energy_eV_per_atom": -0.298, "energy_above_hull_meV_per_atom": 8, "cohesive_energy_eV_per_atom": 4.45, "band_gap_eV": 0.0, "states_at_fermi_level_per_eV_per_atom": 0.63, "unenhanced_sommerfeld_coefficient_mJ_per_K2_per_mol_of_atoms": 1.49, "density_g_per_cm3": 10.51, "volume_Å3_per_atom": 14.66, "magnetic_order": "ferrimagnetic", "kind_of_order_is_decided_in_this_method": true, "net_moment_μB_per_formula_unit": 1.37, "dimensions_of_bonding": 3, "is_polar": false, "nearest_neighbours_Å": {"V–Pd": 2.67, "Mn–Pd": 2.73, "Pd–Pd": 2.73}, "neighbours": {"V1 and V2": "12 Pd at 2.67 to 2.81 Å [cuboctahedron]", "Mn": "12 Pd (4 at 2.73 and 8 at 2.80 Å) [cuboctahedron]", "Pd1 and Pd3": "4 V at 2.73 Å and 8 Pd at 2.73 to 2.74 Å [cuboctahedron]", "Pd2": "4 Mn at 2.73 Å and 8 Pd at 2.80 Å [cuboctahedron]", "Pd4": "8 Pd (4 at 2.73 and 4 at 2.74 Å) and 4 V (2 at 2.74 and 2 at 2.81 Å) [cuboctahedron]", "Pd5": "2 V at 2.67 Å, 8 Pd (6 at 2.73 and 2 at 2.80 Å) and 2 Mn at 2.80 Å [cuboctahedron]"}, "shortest_distances_of_other_pairs_Å": {"V–V": 3.87, "Mn–Mn": 3.87, "V–Mn": 3.87}, "lowest_mixture_of_other_formulas": [{"formula": "VPd3", "space_group": "I4/mmm", "share_of_atoms": 0.5, "formation_energy_eV_per_atom": -0.278, "structure_is_from": "the Materials Project"}, {"formula": "VMnPd6", "space_group": "P4/mmm", "share_of_atoms": 0.5, "formation_energy_eV_per_atom": -0.336, "structure_is_from": "Alexandria"}], "energy_above_that_mixture_meV_per_atom": 8}, "notes_on_the_results": {"notes": ["In its magnetic order, a distortion shifts atoms by up to 0.02 Å, which is averaged out in the structure that is given."]}, "run_times": {"relaxation_and_ground_state": ["The learned potential PET-OMat, first guess at the structure, which DFT may not use (16 atoms): 10 s on 4 vCPUs (AMD EPYC).", "r²SCAN single point, 3 runs (16 atoms, spin-polarised): from 28 s (36 k-points) to 73 s (196 k-points, light settings) on 4 vCPUs (Intel Xeon), summing to 2.5 min.", "r²SCAN single point, 11 runs (spin-polarised): from 9 s (16 atoms, 243 k-points, light settings) to 74 s (32 atoms, 400 k-points) on 16 vCPUs, summing to 5.9 min.", "r²SCAN relaxation, 3 runs (spin-polarised): from 35 s (16 atoms, 196 k-points, 8 steps) to 56 s (32 atoms, 80 k-points, 5 steps) on 16 vCPUs (AMD EPYC), summing to 2.3 min.", "r²SCAN single point with band energies (32 atoms, 400 k-points, bands at 65 k-points, spin-polarised): 88 s on 16 vCPUs (AMD EPYC).", "Together these used 2.7 vCPU-hours."]}}